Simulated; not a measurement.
{"formula": "LaFe4Ga8", "space_group": "I4/mmm", "property": "magnetic ground state among collinear orders", "method": {"name": "r²SCAN", "program": "dft", "known_error": "On metals of V to Ni other than oxides and halides in our tests, it told rightly whether a magnet has a net moment or is an antiferromagnet in 82 of 96, made strong magnets' net moments 14% too large on average, and gave moments to 13 of 22 that have no magnetic order. Its competing phases and elements may have used any of our builds. Put on one zero, their energies agreed within 0.13 meV per atom in nine of ten, but about one magnetic run in fifty ended in another state."}, "notes": ["The moments are spins alone, and a site's is that within a sphere whose radius is about 0.4 of its atom's shortest bond.", "A label such as Ga1 counts that element's sites, in the structure's order.", "r²SCAN puts the magnetic metals Cr, Fe and Co too low in energy beside many of their compounds, so one that has been made can seem unstable, most of all where that element is among its competing phases.", "Plain r²SCAN's moments in the antiferromagnetic metals that we tested were about right where the measured ones are large, but 1 to 2 μB too high where those are about 2 μB or less. Plain r²SCAN also gives moments, small or large, to many metals that have no magnetic order."], "caution": "Some of these results are doubtful; see the notes after them.", "values": {"magnetic_order": "antiferromagnetic", "kind_of_order_is_decided_in_this_method": true, "net_moment_μB_per_formula_unit": 0.0, "site_moments_μB": {"Fe": [2.41, -2.41], "Ga1": [0.05, -0.05, 0.0], "Ga2": [0.04, -0.04, 0.0]}, "list_of_orders": [{"order": "the ground state's order (spins opposed in none of the Fe–Fe pairs at 2.53 Å, half at 4.45 Å and none at 5.06 Å)", "energy_meV_per_magnetic_atom": -13.4}, {"order": "parallel spins", "energy_meV_per_magnetic_atom": 0}, {"order": "spins opposed in none of the Fe–Fe pairs at 2.53 Å, all at 4.45 Å and none at 5.06 Å", "energy_meV_per_magnetic_atom": 5.8}, {"order": "spins opposed in half of the Fe–Fe pairs at 2.53 Å, half at 4.45 Å and all at 5.06 Å", "energy_meV_per_magnetic_atom": 99}, {"order": "spins opposed in all of the Fe–Fe pairs at 2.53 Å, all at 4.45 Å and none at 5.06 Å", "energy_meV_per_magnetic_atom": 181}]}, "structure": {"cell": {"a": 8.884, "c": 5.072}, "sites": [["La", "2a", 0, 0, 0], ["Fe", "8f", 0.25, 0.25, 0.25], ["Ga", "8i", 0.3449, 0, 0], ["Ga", "8j", 0.2649, 0.5, 0]], "relaxed_in": "r²SCAN", "starting_structure": "a calculated one from the Alexandria database"}, "ground_state": {"method": "r²SCAN", "program": "dft", "energy_above_hull_meV_per_atom": 52}, "notes_on_the_results": {"notes": ["By their coarse meshes of k-points, the list's energies can be several meV off.", "Spins are parallel out to 2.54 Å, and opposed in half of the Fe–Fe pairs at 4.44 Å and in none at 5.07 Å. The spins form alternating (100) layers, 4.4 Å apart.", "This is the lowest state found from 11 collinear starts. The list's distances and energies, per Fe, are from rougher runs with fewer k-points, on the structure relaxed from parallel spins. With the two compared states relaxed and with the full k-points, this state lies 15.9 meV per Fe below parallel spins. The list leaves out further states, from +125 up.", "In its magnetic order, a distortion strains the crystal by up to 0.3% and shifts atoms by up to 0.02 Å, which is averaged out in the structure that is given."]}}